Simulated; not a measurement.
{"formula": "La4NiZn", "space_group": "P2_1/m", "property": "relaxed structure and formation energy", "method": {"name": "r²SCAN", "program": "dft", "known_error": "On alloys and other crystals with few anions or none in our tests, it missed measured formation enthalpies by 0.05 eV per atom and volumes by 1.5% on average. Its competing phases and elements may have used any of our builds. Put on one zero, their energies agreed within 0.13 meV per atom in nine of ten, but about one magnetic run in fifty ended in another state."}, "notes": ["A learned potential took the relaxation's first steps, and DFT finished it. No distortion of lower symmetry was looked for, except any that an order of spins or orbitals brings, so the crystal may be unstable against one.", "The hull is built from a list of measured and predicted phases of these elements, in the same method. Most of those were relaxed by a learned potential and then loosely by DFT, which in a few left the potential's cell as it was.", "In our tests the cohesive energies of 22 transition metals missed by 0.4 eV per atom on average, and a compound carries its elements' errors in proportion.", "The states at the Fermi level are averaged over about 0.1 eV.", "A label such as La1 counts that element's sites, in the structure's order.", "The formation energy is relative to double hcp La, ferromagnetic fcc Ni and hcp Zn.", "Our list of phases has no other structure of this formula, so none was compared."], "caution": "Some of these results are doubtful; see the notes after them.", "values": {"formation_energy_eV_per_atom": -0.172, "energy_above_hull_meV_per_atom": 56, "cohesive_energy_eV_per_atom": 3.81, "band_gap_eV": 0.0, "states_at_fermi_level_per_eV_per_atom": 1.0, "unenhanced_sommerfeld_coefficient_mJ_per_K2_per_mol_of_atoms": 2.36, "density_g_per_cm3": 6.27, "volume_Å3_per_atom": 29.99, "magnetic_order": "ferromagnetic", "kind_of_order_is_decided_in_this_method": true, "net_moment_μB_per_formula_unit": 0.35, "dimensions_of_bonding": 3, "is_polar": false, "nearest_neighbours_Å": {"La–Ni": 2.82, "La–Zn": 3.07}, "neighbours": {"La1": "1 Ni at 2.82 Å, 1 Zn at 3.07 Å (Ni–La–Zn 87°) and 9 La at 3.70 to 4.01 Å [3 more Ni at 3.86 to 4.00 Å]", "La2": "1 Ni at 2.91 Å, 4 Zn (1 at 3.17, 2 at 3.82 and 1 at 3.91 Å) and 7 La (1 at 3.70, 2 at 3.87 and 4 at 3.88 Å)", "La3": "2 Ni at 2.86 and 2.91 Å, 2 Zn at 3.13 and 3.18 Å and 9 La at 3.56 to 3.97 Å", "Ni": "6 La (1 at 2.82, 2 at 2.86 and 3 at 2.91 Å) [trigonal prism]", "Zn": "9 La (6 at 3.07 to 3.18 and 3 at 3.82 to 3.91 Å)"}, "lowest_mixture_of_other_formulas": [{"formula": "La7Ni3", "space_group": "P6_3mc", "share_of_atoms": 0.556, "formation_energy_eV_per_atom": -0.2, "structure_is_from": "the Materials Project"}, {"formula": "La2Zn", "space_group": "I4/mmm", "share_of_atoms": 0.333, "formation_energy_eV_per_atom": -0.242, "structure_is_by_analogy": true}, {"formula": "LaZn", "space_group": "Pm-3m", "share_of_atoms": 0.111, "formation_energy_eV_per_atom": -0.329, "structure_is_from": "the Materials Project"}], "energy_above_that_mixture_meV_per_atom": 56}, "structure": {"cell": {"a": 6.479, "b": 7.191, "c": 8.157, "beta": 108.78}, "sites": [["La", "2e", 0.0612, 0.25, 0.4165], ["La", "2e", 0.0765, 0.25, 0.8742], ["La", "4f", 0.4826, 0.0023, 0.27], ["Ni", "2e", 0.7124, 0.25, 0.5519], ["Zn", "2e", 0.7126, 0.25, 0.0565]], "relaxed_in": "r²SCAN", "before_relaxation": {"source": "a calculated one from the Alexandria database", "space_group": "P2_1/m", "cell": {"a": 6.373, "b": 7.18, "c": 8.328, "beta": 109.88}, "sites": [["La", "2e", 0.065, 0.25, 0.4173], ["La", "2e", 0.0792, 0.25, 0.8728], ["La", "4f", 0.4813, 0.0036, 0.2714], ["Ni", "2e", 0.7116, 0.25, 0.5523], ["Zn", "2e", 0.7139, 0.25, 0.0561]]}}, "notes_on_the_results": {"notes": ["DFT often gives a metal weak moments that the real one lacks, so this one's may not be real."]}, "run_times": {"relaxation_and_ground_state": ["The learned potential PET-OMat, first guess at the structure, which DFT may not use (12 atoms): 15 s on 4 vCPUs (Intel Xeon).", "r²SCAN single point, 2 runs (12 atoms): 37 s (96 k-points, light settings) and 67 s (24 k-points, spin-polarised) on 4 vCPUs (Intel Xeon).", "r²SCAN single point, 12 runs (12 atoms): from 19 s (96 k-points, spin-polarised, light settings) to 1.8 min (252 k-points, spin-polarised) on 16 vCPUs, summing to 8.8 min.", "r²SCAN relaxation, 2 runs (12 atoms, 120 k-points): 44 s (7 steps) and 3.0 min (spin-polarised, 8 steps) on 16 vCPUs (Intel Xeon).", "r²SCAN single point with band energies (12 atoms, 252 k-points, bands at 176 k-points, spin-polarised): 92 s on 16 vCPUs (Intel Xeon).", "Together these used 3.9 vCPU-hours."]}}